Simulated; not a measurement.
{"formula": "MgZnO2", "space_group": "Pmc2_1", "property": "point defect", "of": {"defect": "Li on Mg's site"}, "method": {"name": "r²SCAN supercell at one k-point, searched from several starting structures in PBEsol, relaxed in VASP, given its energies by single points in our DFT code, corrected for its size, and set against HSE06's band edges, with VASP's changes of energy in a larger supercell of 160 atoms", "program": "VASP 6.6.1 for the supercells' structures, with our DFT code for their energies, our DFT code for the band edges and the permittivity, and pydefect 0.10.1 for the correction", "known_error": "Twenty-four acceptors' levels were 0.26 eV from measured ones on average, and mostly too deep, and localised holes were up to 0.8 eV too deep; formation energies were 0.5 eV off for Schottky and Frenkel pairs, nearly all in halides, and a like calculation of neutral oxygen vacancies was 0.8 eV off; those tests had no larger supercell, with which 21 acceptors' error fell from 0.22 to 0.16 eV. All those tests but the oxygen vacancies' had VASP's energies for the supercells, and not our DFT code's. The cells weren't relaxed again in our DFT code, which would usually change the energies only slightly. A capture's relaxation and emission peak are more sensitive to that."}, "notes": ["Charges from +1 to −1 were calculated, in a supercell of 64 atoms whose images lie 10.0 Å apart. There, at one mean-value k-point, away from Γ, VASP relaxed 14 defect structures with PBEsol, and then, with r²SCAN, the best at each charge that the defect held. A relaxation stops, often at its first step in the second functional, once it is predicted to gain under 4 meV more in the first or 8 meV in the second, and that gain is counted. One that runs out of steps may have up to 50 meV left. The size correction (after Kumagai and Oba) uses a static permittivity of 6.5 to 7.7 by axis.", "The remaining notes are on the crystal's structure and ground state.", "The gap in r²SCAN is typically 20 to 30% too narrow, by our tests."], "caution": "Some of these results are doubtful; see the notes after them.", "structure": {"cell": {"a": 3.265, "b": 5.614, "c": 5.153}, "sites": [["Mg", "2a", 0, 0.1706, 0], ["Zn", "2b", 0.5, 0.3329, 0.5002], ["O", "2a", 0, 0.1638, 0.6163], ["O", "2b", 0.5, 0.3324, 0.1146]], "relaxed_in": "r²SCAN", "starting_structure": "an ordered model of a disordered alloy, made by putting other elements into a structure from the Materials Project or the Crystallography Open Database and relaxing it with the learned potential PET-OMat"}, "values": {"host_band_gap_eV": 3.86, "stable_charges": [0, -1], "further_charges_may_be_stable": true, "transition_levels": [{"charges": "0/-1", "above_valence_band_eV": 1.21, "below_conduction_band_eV": 2.65, "kind": "hole localised at the defect"}], "formation_energy_with_fermi_level_at_valence_band_top_eV": {"+1": 1.51, "0": 1.38, "-1": 2.59}, "formation_energy_with_fermi_level_in_mid_gap_eV": 0.66, "growth_for_these_energies": {"favours_the_defect": "most", "chemical_potentials_from_elements_at_0_K_eV": {"Li": -2.47, "Mg": -4.85}, "in_equilibrium_with": ["the phases into which the crystal would decompose, in its place", "O₂ gas at 1000 K and 1 bar", "solid ZnO from the Materials Project", "solid Li₁₀Zn₄O₉ from the Materials Project"]}, "unpaired_electrons": {"0": 1, "-1": 0}}, "ground_state": {"method": "r²SCAN", "program": "our DFT code", "energy_above_hull_meV_per_atom": 51, "magnetic_order": "none"}, "notes_on_the_results": {"notes": ["Aligned by the mean electrostatic potential, HSE06's valence-band top lies 0.91 eV below r²SCAN's, and its conduction-band bottom 0.29 eV above r²SCAN's, whose gap is 2.66 eV with the supercell's settings. Unless it is said below, a deep level stays put while those edges move, so its depth changes by that edge's shift.", "The formation energies and levels are from single points in our DFT code with r²SCAN, at the same k-point, on the structures that VASP relaxed: the perfect cell's and the defect's at charges of +1, 0 and −1, and also as the trapped hole distorts it. The elements' energies are our DFT code's too, as the chemical potentials are. The structures, the spins, the orbitals that decide which states count, the changes in the larger supercell and the relaxation that follows a capture are VASP's. So are r²SCAN's own gap and band edges above.", "With r²SCAN, VASP also relaxed the states that are stable or nearly so in a larger supercell, of 160 atoms whose images lie 13.1 Å apart, and corrected them likewise. That changed their energies by −0.02 eV at +1, +0.02 eV at 0 with the hole trapped and −0.01 eV at −1. The results include those changes, while the structures, the relaxation that follows a capture and any other state's energy are the first cell's. Counting from the valence-band top, the first cell alone gave (0/−1) at 1.25 eV.", "At the level (0/−1) the hole is localised on a single O (one with 1 Li, 1 Mg and 2 Zn neighbours). Its energy is taken from the orbital that it empties, in the distorted cell with that orbital filled, since r²SCAN would spread it out, and moves with the valence-band top from r²SCAN to HSE06. It isn't known whether the defect can turn positive, since no starting structure put a second hole into the first one's distortion.", "At a charge of −1, it has 4 O at 1.96 to 2.00 Å, where Mg had 4 O at 1.97 Å. At a charge of 0 the defect has the localised hole. 65% of its orbital is on one O. The O's bond to Mg, of 1.93 Å, lengthens by 0.08 Å, its 2 bonds to Zn, of 1.94 Å, lengthen by 0.05 Å, and its bond to Li, of 2.00 Å, lengthens by 0.40 Å. The O moves 0.20 Å relative to those neighbours.", "At a charge of +1 it or the atoms near it can rearrange, but the best such structure that was found misses being stable by 0.13 eV where it comes nearest: it has 4 O at 1.85 to 1.93 Å, where Mg had 4 O at 1.97 Å, and lies 0.3 Å off the site, and 2 O atoms have moved 0.9 Å off their sites.", "These energies put the crystal 51 meV per atom above its competing phases of other formulas, so it is taken as level with them, which narrows the chemical potentials' range or fixes them.", "No figures are given for its capture of an electron at a charge of 0, since the larger supercell changed the energies of the two charges, but the atoms' relaxation between them was calculated only in the smaller one.", "O₂ is taken as no richer than at 1000 K and 1 bar, and all else is at 0 K. With the Fermi level less than 1.27 eV below the conduction-band bottom its energy is below zero, so it would form until it had pushed the Fermi level back. No growth is in equilibrium with so unstable a crystal. Its own atoms' chemical potentials are on average 0.05 eV higher than those that are used, and one element's may be several times that, which would shift the formation energies, but not the levels.", "Only the nearest neighbours are listed, so longer bonds may be left out. HSE06 often makes so wide a gap too narrow, by a few tenths of an eV or, in the widest, by over 2 eV, so levels may lie further from one edge or both than is given, and one just inside the true gap may be missed. The edges' error also passes into the formation energies of charged states, and of those with a shallow or localised carrier.", "Another form of this crystal is 1 meV per atom lower, so this one may be unstable to a distortion that this supercell can't hold."]}, "run_times": {"this_property": ["Our DFT code, r²SCAN single point, 6 runs: from 12 s (8 atoms, 90 k-points) to 21 s (64 atoms, 1 k-point, spin-polarised) on 4 vCPUs (Intel Xeon), summing to 82 s.", "Our DFT code, HSE06 single point with band energies (8 atoms, 108 k-points, bands at 4 k-points): 38 s on 16 vCPUs (AMD EPYC).", "Our DFT code, r²SCAN single point with band energies, 2 runs (8 atoms, 250 k-points): 9 s (bands at 18 k-points) and 14 s (bands at 4 k-points) on 4 vCPUs (Intel Xeon).", "Our DFT code, r²SCAN DFPT Γ-point phonons, permittivity and Born charges with their ground state (8 atoms, 160 k-points, further k-points of its own for the field's response): 16 s on 16 vCPUs (AMD EPYC).", "pydefect, finite-size charge corrections, 22 runs: 2 to 4 s each on 4 vCPUs (AMD EPYC), summing to 52 s.", "Its runs, timed or not, include those on the perfect crystal, and any on an element, but not those behind its hull of competing phases."]}}